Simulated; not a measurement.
{"formula": "LaIr3Al2", "space_group": "P6/mmm", "property": "plasma frequency and Fermi velocity", "method": {"name": "r²SCAN", "program": "The DFT code and BoltzTraP2 26.3.1", "known_error": "In our tests on 28 metals, its plasma frequencies missed the measured ones by 13% in the median and were mostly too high, most of all in the magnets Fe and FeSn, at 1.7 and 2.6 times the measured."}, "notes": ["BoltzTraP2 interpolated the bands from 171 irreducible k-points. The sums over the Fermi surface are at 300 K, without spin–orbit coupling. The plasma frequency is Drude's, unscreened. All electrons are taken to have one mean free path λ, which isn't calculated. Correlations that make electrons heavier are left out."], "values": {"plasma_frequency_eV": 5.49, "rms_fermi_velocity_1e5_m_per_s": 5.8, "resistivity_times_mean_free_path_1e-16_ohm_m2": 11.1, "lowest_plasma_frequency_eV": 3.32, "highest_plasma_frequency_eV": 8.27, "resistivity_times_mean_free_path_along_best_axis_1e-16_ohm_m2": 5.42, "resistivity_times_mean_free_path_along_worst_axis_1e-16_ohm_m2": 23.5}, "structure": {"cell": {"a": 5.637, "c": 3.823}, "sites": [["La", "1a", 0, 0, 0], ["Ir", "3g", 0.5, 0, 0.5], ["Al", "2c", "1/3", "2/3", 0]], "relaxed_in": "r²SCAN", "starting_structure": "a calculated one from the Alexandria database"}, "ground_state": {"method": "r²SCAN", "program": "dft", "energy_above_hull_meV_per_atom": 40, "magnetic_order": "none"}, "notes_on_the_results": {"notes": ["The plasma frequency is 3.32 eV in the ab plane and 8.27 along c, with a root mean square of 5.49. On their own k-mesh, these sums have 0.60 states per eV and atom at the Fermi level.", "The resistivity times λ is 23.5 × 10⁻¹⁶ Ω m² in the ab plane and 5.42 along c, with a harmonic mean of 11.1."]}, "run_times": {"this_property": ["r²SCAN single point with band energies, 3 runs (6 atoms, 490 k-points): from 7 s (bands at 70 k-points) to 11 s (bands at 320 k-points) on 4 vCPUs (AMD EPYC), summing to 26 s.", "BoltzTraP2, band interpolation and Boltzmann transport, 2 runs (6 atoms, 5 bands): 6 s (70 irreducible k-points) and 8 s (171 irreducible k-points) on 4 vCPUs (AMD EPYC).", "Together these used 2.7 vCPU-minutes."]}}